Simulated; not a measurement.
{"formula": "ZrIr", "space_group": "Pm-3m", "property": "relaxed structure and ground state", "method": {"name": "rev-vdW-DF2", "program": "VASP 6.6.1", "in_general": "The crystal is relaxed with density functional theory in VASP, a plane-wave PAW code, using rev-vdW-DF2, a nonlocal van der Waals functional, with spin. DFT starts from a learned potential's guess (PET-MAD or PET-OMat) where that lies near the starting structure, and from the starting structure too where the guess goes far. A few collinear magnetic orders are tried wherever a moment survives, and the relaxation keeps the starting symmetry unless such an order lowers it. All this is at 0 K, for perfectly ordered crystals, without zero-point energy, spin–orbit coupling or a Hubbard U. VASP gives the energies, forces and stresses, and our own optimiser moves the atoms and the cell, with the stress corrected for the finite cutoff."}, "values": {"volume_Å3_per_atom": 17.78, "density_g_per_cm3": 13.24, "formation_energy_eV_per_atom": -0.81, "band_gap_eV": 0.0, "magnetic_order": "none"}, "structure": {"cell": {"a": 3.288}, "sites": [["Zr", "1a", 0, 0, 0], ["Ir", "1b", 0.5, 0.5, 0.5]], "relaxed_in": "rev-vdW-DF2", "starting_structure": "a calculated one from the Materials Project", "before_relaxation": {"space_group": "Pm-3m", "cell": {"a": 3.317}, "sites": [["Zr", "1a", 0, 0, 0], ["Ir", "1b", 0.5, 0.5, 0.5]]}}, "notes_on_the_results": {"notes": ["Relaxed ZrIr: space group Pm-3m, 2 atoms in the primitive cell, 17.78 Å³ per atom, 13.24 g/cm³", "Neighbours: Zr has 8 Ir at 2.85 Å and 6 Zr at 3.29 Å. Ir has 8 Zr at 2.85 Å and 6 Ir at 3.29 Å.", "Formation energy: −0.810 eV per atom, from hcp Zr (space group P6_3/mmc) and fcc Ir (space group Fm-3m).", "Magnetism: no moments. No lower state came from starting with parallel or opposed spins.", "Band gap (rev-vdW-DF2): none, so it is a metal. The density of states at the Fermi level, averaged over about 0.1 eV, is 0.92 per eV per atom."]}, "run_times": {"this_calculation": ["The learned potential PET-MAD, first guess at the structure, which DFT may not use (2 atoms): 11 s on 4 vCPUs (Intel Xeon).", "VASP, rev-vdW-DF2 single point, 7 runs (light settings): from 11 s (2 atoms, 1,024 k-points) to 67 s (4 atoms, 512 k-points, spin-polarised) on 16 vCPUs, summing to 3.7 min.", "The learned potential PET-OMat, finite-difference Hessian to precondition DFT's relaxation, 2 runs (2 atoms): 10 s each on 4 vCPUs (AMD EPYC).", "VASP, rev-vdW-DF2 relaxation, 2 runs (2 atoms, 3 steps): 30 s (1,372 k-points) and 51 s (3,456 k-points) on 16 vCPUs (Intel Xeon).", "VASP, rev-vdW-DF2 single point with band energies (2 atoms, 1,372 k-points, bands at 118 k-points): 26 s on 16 vCPUs (AMD EPYC).", "Together these used 89 vCPU-minutes."]}}